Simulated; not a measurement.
{"formula": "CaYInCl6", "space_group": "P-31c", "property": "relaxed structure and formation energy", "method": {"name": "r²SCAN+rVV10", "program": "dft"}, "notes": ["A learned potential took the relaxation's first steps, and DFT finished it. No distortion of lower symmetry was looked for, except any that an order of spins or orbitals brings, so the crystal may be unstable against one.", "The hull is built from a list of measured and predicted phases of these elements, in the same method. Most of those were relaxed by a learned potential and then loosely by DFT, which in a few left the potential's cell as it was.", "In our tests the cohesive energies of 22 transition metals missed by 0.4 eV per atom on average, and a compound carries its elements' errors in proportion.", "Through its 6 Cl, Ca shares edges with 3 Y, and corners with 6 In. Through its 6 Cl, Y shares edges with 3 Ca, and corners with 6 In. Through its 6 Cl, In shares corners with 6 Ca and 6 Y.", "Our list of phases has no other structure of this formula, so none was compared.", "The gap of a halide in r²SCAN+rVV10 is typically 25 to 35% too narrow, by our tests."], "values": {"formation_energy_eV_per_atom": -2.339, "energy_above_hull_meV_per_atom": 33, "cohesive_energy_eV_per_atom": 4.24, "band_gap_eV": 3.74, "gap_is_direct": false, "least_direct_gap_eV": 3.95, "density_g_per_cm3": 2.73, "volume_Å3_per_atom": 30.82, "magnetic_order": "none", "dimensions_of_bonding": 3, "is_polar": false, "nearest_neighbours_Å": {"Y–Cl": 2.64, "Ca–Cl": 2.73, "In–Cl": 3.14}, "neighbours": {"Ca": "6 Cl at 2.73 Å [CaCl₆ octahedron, angles 80 to 97°]", "Y": "6 Cl at 2.64 Å [YCl₆ octahedron, angles 83 to 97°]", "In": "6 Cl at 3.14 Å [InCl₆ octahedron]", "Cl": "1 Y at 2.64 Å, 1 Ca at 2.73 Å and 1 In at 3.14 Å"}, "lowest_mixture_of_other_formulas": [{"formula": "Y2InCl7", "space_group": "Pnma", "share_of_atoms": 0.37, "formation_energy_eV_per_atom": -2.375, "structure_is_from": "the Materials Project"}, {"formula": "CaCl2", "space_group": "Pbca", "share_of_atoms": 0.333, "formation_energy_eV_per_atom": -2.808, "structure_is_by_analogy": true}, {"formula": "YIn2Cl5", "space_group": "Pnma", "share_of_atoms": 0.296, "formation_energy_eV_per_atom": -1.876, "structure_is_by_analogy": true}], "energy_above_that_mixture_meV_per_atom": 33}, "structure": {"cell": {"a": 7.043, "c": 12.914}, "sites": [["Ca", "2c", "1/3", "2/3", 0.25], ["Y", "2d", "2/3", "1/3", 0.25], ["In", "2b", 0, 0, 0], ["Cl", "12i", 0.0091, 0.3783, 0.6331]], "relaxed_in": "r²SCAN+rVV10", "before_relaxation": {"source": "a calculated one from the Alexandria database", "space_group": "P-31c", "cell": {"a": 7.115, "c": 13.693}, "sites": [["Ca", "2c", "1/3", "2/3", 0.25], ["Y", "2d", "2/3", "1/3", 0.25], ["In", "2b", 0, 0, 0], ["Cl", "12i", 0.0102, 0.3755, 0.6398]]}}, "notes_on_the_results": {"notes": ["The formation energy is relative to fcc Ca, hcp Y (ferromagnetic in r²SCAN+rVV10, unlike the real metal; the moments lower that metal by about 40 meV per Y atom), fcc In and Cl₂ molecules.", "The CaCl₂ in the mixture lies 10 meV per atom below a measured form, which is in space group Pnnm (COD 1011280).", "No moments survive from a start with parallel spins.", "The band gap is indirect, from Γ to M. The least direct gap lies at Γ."], "on_the_method": {"known_error": "On compounds with a large volume per atom in our tests, it missed measured formation enthalpies by 0.06 eV per atom and volumes by 1.7% on average. Its competing phases and elements may have used any of our builds. Put on one zero, their energies agreed within 0.13 meV per atom in nine of ten, but about one magnetic run in fifty ended in another state."}}, "run_times": {"relaxation_and_ground_state": ["The learned potential PET-MAD, first guess at the structure, which DFT may not use (18 atoms): 13 s on 4 vCPUs (AMD EPYC).", "r²SCAN+rVV10 single point (18 atoms, 32 k-points, spin-polarised): 10 s on 16 vCPUs (Intel Xeon).", "r²SCAN+rVV10 relaxation, 2 runs (18 atoms): 9 s (75 k-points, 2 steps) and 14 s (32 k-points, 7 steps) on 16 vCPUs (Intel Xeon).", "r²SCAN+rVV10 single point with band energies, 2 runs (18 atoms, 32 k-points): 7 s (bands at 9 k-points) and 13 s (bands at 25 k-points) on 16 vCPUs (Intel Xeon).", "Together these used 15 vCPU-minutes."]}}